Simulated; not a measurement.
{"formula": "LiMn(PO4)F", "space_group": "P-1", "property": "magnetic ground state among collinear orders", "method": {"name": "r²SCAN+U (U = 1.7 eV on Mn)", "program": "dft", "known_error": "On oxides and halides with a U in our tests, it told rightly whether a magnet has a net moment or is an antiferromagnet in 158 of 184, missed measured ordered moments by 0.3 μB on average, and gave an order to 10 of 11 that really have none. Its competing phases and elements may have used any of our builds. Put on one zero, their energies agreed within 0.13 meV per atom in nine of ten, but about one magnetic run in fifty ended in another state."}, "notes": ["The moments are spins alone, and a site's is that within a sphere whose radius is about 0.4 of its atom's shortest bond.", "A label such as Mn1 counts that element's sites, in the structure's order.", "In our tests on oxides, the gap in r²SCAN with a U missed measured ones by 0.5 eV on average, and was about as often too wide as too narrow."], "caution": "Some of these results are doubtful; see the notes after them.", "structure": {"cell": {"a": 5.151, "b": 5.255, "c": 7.22, "alpha": 110.08, "beta": 102.8, "gamma": 100.12}, "sites": [["Li", "2i", 0.0831, 0.438, 0.8145], ["Mn", "1a", 0, 0, 0], ["Mn", "1h", 0.5, 0.5, 0.5], ["P", "2i", 0.4493, 0.1259, 0.7649], ["O", "2i", 0.2383, 0.7648, 0.1237], ["O", "2i", 0.2953, 0.1698, 0.9304], ["O", "2i", 0.3475, 0.3156, 0.657], ["O", "2i", 0.363, 0.8179, 0.6141], ["F", "2i", 0.1107, 0.3206, 0.257]], "relaxed_in": "r²SCAN+U (U = 1.7 eV on Mn)", "starting_structure": "a calculated one from the Materials Project"}, "values": {"magnetic_order": "antiferromagnetic", "kind_of_order_is_decided_in_this_method": true, "net_moment_μB_per_formula_unit": 0.0, "site_moments_μB": {"Mn1": [3.3, -3.3], "Mn2": [3.39, -3.39], "O1": [0.04, -0.04]}, "list_of_orders": [{"order": "the ground state's order (spins opposed in all of the Mn1–Mn2 pairs at 3.68 Å, none at 5.16 Å and all of the Mn1–Mn1 pairs at 5.16 Å)", "energy_meV_per_magnetic_atom": -3.1}, {"order": "spins opposed in all of the Mn1–Mn2 pairs at 3.68 Å, all at 5.16 Å and none of the Mn1–Mn1 pairs at 5.16 Å", "energy_meV_per_magnetic_atom": -2.1}, {"order": "spins opposed in none of the Mn1–Mn2 pairs at 3.68 Å, all at 5.16 Å and all of the Mn1–Mn1 pairs at 5.16 Å", "energy_meV_per_magnetic_atom": -0.7}, {"order": "parallel spins", "energy_meV_per_magnetic_atom": 0}]}, "ground_state": {"method": "r²SCAN+U", "program": "dft", "energy_above_hull_meV_per_atom": 6}, "notes_on_the_results": {"notes": ["By their coarse meshes of k-points, the list's energies can be several meV off.", "Learned potentials relaxed some other structures of this formula and put them higher, and DFT didn't calculate them, so one may still be lower.", "Spins are opposed in all of the Mn1–Mn2 pairs at 3.68 Å and in all of the Mn1–Mn1 pairs at 5.15 Å. The spins form alternating (101) layers, 3.4 Å apart.", "This is the lowest state found from 12 collinear starts. The list's distances and energies, per Mn, are from rougher runs with fewer k-points, on the structure relaxed from parallel spins. With the two compared states relaxed and with the full k-points, this state lies 3.7 meV per Mn below parallel spins. The list leaves out further states, from +0.2 up.", "The electrons with a U may settle in several states, and this is the lowest that a search found in this cell."]}}